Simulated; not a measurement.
{"formula": "AgMn4O8", "space_group": "I4/m", "property": "plasma frequency and Fermi velocity", "method": {"name": "r²SCAN+U (U = 1.7 eV on Mn)", "program": "The DFT code and BoltzTraP2 26.3.1", "known_error": "In our tests on 28 metals, its plasma frequencies missed the measured ones by 13% in the median and were mostly too high, most of all in the magnets Fe and FeSn, at 1.7 and 2.6 times the measured."}, "notes": ["BoltzTraP2 interpolated the bands from 214 irreducible k-points. The sums over the Fermi surface are at 300 K, without spin–orbit coupling. The plasma frequency is Drude's, unscreened. All electrons are taken to have one mean free path λ, which isn't calculated. Correlations that make electrons heavier are left out.", "These figures depend on the U, and this method can leave a real Mott insulator metallic.", "These are the figures of the magnetic order that is given, and can change much with that order.", "The remaining notes are on the crystal's structure and ground state.", "r²SCAN+U can choose the wrong magnetic order, or give one to a crystal that really has none."], "caution": "The crystal's structure or ground state is in some doubt; see the notes after the results.", "values": {"plasma_frequency_eV": 1.56, "rms_fermi_velocity_1e5_m_per_s": 1.64, "resistivity_times_mean_free_path_1e-16_ohm_m2": 35.9, "lowest_plasma_frequency_eV": 1.55, "highest_plasma_frequency_eV": 1.56, "resistivity_times_mean_free_path_along_best_axis_1e-16_ohm_m2": 35.0, "resistivity_times_mean_free_path_along_worst_axis_1e-16_ohm_m2": 37.9, "spin_polarisation_of_current_percent": 100}, "structure": {"cell": {"a": 9.719, "c": 2.928}, "sites": [["Ag", "2a", 0, 0, 0], ["Mn", "8h", 0.1681, 0.3514, 0], ["O", "8h", 0.1519, 0.802, 0], ["O", "8h", 0.1635, 0.5449, 0]], "relaxed_in": "r²SCAN+U (U = 1.7 eV on Mn)", "starting_structure": "a calculated one from the Open Quantum Materials Database"}, "ground_state": {"method": "r²SCAN+U", "program": "dft", "energy_above_hull_meV_per_atom": 0, "magnetic_order": "ferromagnetic"}, "notes_on_the_results": {"notes": ["The plasma frequency is 1.55 eV in the ab plane and 1.56 along c, with a root mean square of 1.56.", "The resistivity times λ is 35.0 × 10⁻¹⁶ Ω m² in the ab plane and 37.9 along c, with a harmonic mean of 35.9.", "The mean plasma frequency is 1.56 eV for the majority spin and 0.00 eV for the minority spin, which add in squares. In these sums the two spins have 0.37 and 0.00 states per eV and atom. With one relaxation time, the current's spin polarisation is 100%, in favour of the majority spin.", "The remaining notes are on the crystal's structure and ground state.", "The crystal comes out as a metal with its U, which suits insulators: a U favours moments, and an order of charges or orbitals that would open a gap can be missed."]}, "run_times": {"this_property": ["r²SCAN+U single point with band energies, 3 runs (13 atoms, 768 k-points, spin-polarised): from 19 s (bands at 91 k-points) to 35 s (bands at 320 k-points) on 16 vCPUs (AMD EPYC), summing to 78 s.", "BoltzTraP2, band interpolation and Boltzmann transport, 2 runs (13 atoms, 4 bands): 2 s (91 irreducible k-points) and 2 s (214 irreducible k-points) on 4 vCPUs (AMD EPYC).", "Together these used 21 vCPU-minutes."]}}